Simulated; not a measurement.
{"formula": "CrCuAl2", "space_group": "P4/mmm", "property": "electric field gradients and quadrupole couplings", "method": {"name": "r²SCAN", "program": "dft", "known_error": "In our tests on 74 crystals, none a known magnet or with a U, 83 quadrupole couplings lay typically 10% from the measured ones, but small ones can be far off, and in four salts with nearly degenerate d orbitals Fe's Mössbauer splittings were mostly 1.6 to 3 times too large."}, "notes": ["The gradients are for atoms at rest. Vzz is the tensor's principal value of largest size. A coupling is the size of eQVzz/h, for the isotope's tabulated quadrupole moment Q (Stone, IAEA, INDC(NDS)-0833, 2021).", "The gradients are those of the magnetic state, whose order, uneven filling of the orbitals or slight distortion can give a site a gradient or an asymmetry that the structure's symmetry forbids. Where it makes a site's atoms differ, the largest is given. An NQR line leaves out the hyperfine field of that order, which would split it.", "The remaining notes are on the crystal's structure and ground state.", "r²SCAN puts the magnetic metals Cr, Fe and Co too low in energy beside many of their compounds, so one that has been made can seem unstable, most of all where that element is among its competing phases.", "r²SCAN can give a metal moments that are too large, or that the real one lacks, and can choose the wrong order."], "caution": "Some of these results are doubtful; see the notes after them.", "values": {"sites": {"Cr": {"Vzz_1e21_V_per_m2": 4.83, "asymmetry": 0.0, "isotope": "53Cr", "quadrupole_coupling_size_MHz": 17.5, "highest_NQR_line_MHz": 8.76}, "Cu": {"Vzz_1e21_V_per_m2": 0.48, "asymmetry": 0.0, "Vzz_axis": "along c", "isotope": "63Cu", "quadrupole_coupling_size_MHz": 2.53, "highest_NQR_line_MHz": 1.27}, "Al": {"Vzz_1e21_V_per_m2": -0.02}}}, "structure": {"cell": {"a": 2.891, "c": 6.547}, "sites": [["Cr", "1a", 0, 0, 0], ["Cu", "1b", 0, 0, 0.5], ["Al", "2h", 0.5, 0.5, 0.2622]], "relaxed_in": "r²SCAN", "starting_structure": "a calculated one from the Alexandria database"}, "ground_state": {"method": "r²SCAN", "program": "dft", "energy_above_hull_meV_per_atom": 47, "magnetic_order": "antiferromagnetic"}, "notes_on_the_results": {"notes": ["By Löwdin's projections, Cu's d orbitals hold 9.71 electrons, and dxy + dx²−y² − (dxz + dyz)/2 − dz² is 0.00, with z along the axis of Vzz. These counts move charge from anions to cations, so they compare only between sites with like neighbours, and to about 0.03 electron. A positive imbalance makes Vzz more positive, but uneven p orbitals, which aren't counted, often outweigh it.", "At Cr and Al, a coarser mesh of k-points may change the gradient by up to a quarter, or by 0.04 × 10²¹ V/m² where it is small.", "At Al the asymmetry comes out as 0.00, and 27Al's coupling and highest NQR line as 0.084 and 0.025 MHz. Only Vzz is given as a value, and it shows only that the gradient is near zero, since in a metal so small a one may be mostly the k-mesh's noise."]}, "run_times": {"this_property": ["r²SCAN single point with electric field gradients, 2 runs (8 atoms, spin-polarised): 17 s (3,528 k-points) and 21 s (1,690 k-points) on 16 vCPUs.", "r²SCAN single point (8 atoms, 810 k-points, spin-polarised): 32 s on 4 vCPUs (Intel Xeon).", "Together these used 12 vCPU-minutes."]}}